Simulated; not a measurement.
{"formula": "LiNbO3", "space_group": "R3c", "property": "point defect", "of": {"defect": "Ti on Nb's site"}, "method": {"name": "HSE06 supercell at one k-point, with the atoms relaxed from where r²SCAN left them after a search in PBEsol, and corrected for its size, with r²SCAN's changes of energy in a larger supercell of 190 atoms", "program": "VASP 6.6.1, with our DFT code for the band gap and the permittivities, and pydefect 0.10.1 for the correction", "known_error": "Only two deep acceptors' levels were checked, which were 0.06 and 0.13 eV deeper than measured; those tests had no larger supercell and no relaxation in the hybrid."}, "notes": ["Charges from +3 to −1 were calculated, in a supercell of 80 atoms whose images lie 10.3 Å apart. There, at one mean-value k-point, away from Γ, VASP relaxed 30 defect structures with PBEsol, and then, with r²SCAN, the best at each charge that the defect held. A relaxation stops, often at its first step in the second functional, once it is predicted to gain under 4 meV more in the first or 8 meV in the second, and that gain is counted. One that runs out of steps may have up to 50 meV left. The size correction (after Kumagai and Oba) uses a static permittivity of 24 to 39 by axis.", "Where Ti has a partly filled d or f shell, its levels are less sure, since its starting structures and spins are r²SCAN's, and a hybrid too can misplace such a shell.", "This Ti has no valence electron left to give once the defect's charge is −1, so at +3 the further holes are on the host's atoms, some of which may have formed a new bond. Only the nearest neighbours are listed, so longer bonds may be left out.", "In such a compound of Nb, HSE06's gap may be too wide as well as too narrow, and the levels' depths err with it.", "The remaining notes are on the crystal's structure and ground state.", "In a wide-gap oxide of Ti, V, Nb, Ta, Mo or W, the gap in r²SCAN is typically 0 to 15% below the measured edge of absorption, by our tests."], "caution": "Some of these results are doubtful; see the notes after them.", "structure": {"cell": {"a": 5.137, "c": 13.885}, "sites": [["Li", "6a", 0, 0, 0], ["Nb", "6a", 0, 0, 0.2178], ["O", "18b", 0.0448, 0.3436, 0.2808]], "relaxed_in": "r²SCAN", "starting_structure": "a measured one from the Crystallography Open Database"}, "values": {"host_band_gap_eV": 5.12, "stable_charges": [3, 2, -1], "further_charges_may_be_stable": true, "transition_levels": [{"charges": "+3/+2", "above_valence_band_eV": 1.32, "below_conduction_band_eV": 3.8}, {"charges": "+2/-1", "above_valence_band_eV": 1.39, "below_conduction_band_eV": 3.74}]}, "ground_state": {"method": "r²SCAN", "program": "our DFT code", "energy_above_hull_meV_per_atom": 0, "magnetic_order": "none"}, "notes_on_the_results": {"notes": ["VASP then relaxed the perfect cell and five of the defect's structures in HSE06, on the same lattice. The perfect cell's atoms moved by up to 0.03 Å, which gained 0.18 eV, and the defect's structures were given the same moves beforehand. The valence-band top is the perfect cell's highest level, moved by r²SCAN's step from its k-point to the true top. The gap of 5.12 eV is HSE06's by our DFT code on r²SCAN's structure, plus the 0.09 eV by which relaxing widened it at the cell's k-point.", "With r²SCAN, VASP also relaxed the states that are stable or nearly so in a larger supercell, of 190 atoms whose images lie 13.7 Å apart, and corrected them likewise. That changed their energies by +0.15 eV at +3, +0.10 eV at +2, +0.06 eV at +1, −0.01 eV at 0 and +0.02 eV at −1. HSE06 wasn't run in that cell, and its energies at those charges are given the same changes.", "As the Fermi level rises through the gap, the defect's charge goes from +3 to +2, then −1. (+3/+2) lies 1.32 eV above the valence-band top and 3.80 eV below the conduction-band bottom. (+2/−1) lies 1.39 eV above the valence-band top and 3.74 eV below the conduction-band bottom. It takes more than one electron at once (negative U), and there the charge +1 lies 0.03 eV higher and 0 lies 0.28 eV higher.", "Counting from the valence-band top, the study from r²SCAN's energies, in HSE06's gap of 5.03 eV on r²SCAN's structure, has (+3/+2) at 1.08 eV; (+2/−1) at 1.28 eV.", "At a charge of −1, it has 6 O at 1.84 to 2.13 Å, where Nb had 6 O at 1.86 to 2.14 Å. At a charge of +2, with one unpaired electron and 90% of the atoms' spin on two O, it has 6 O at 1.79 to 2.18 Å, where Nb had 6 O at 1.86 to 2.14 Å, and lies 0.4 Å off the site, and one O atom has moved 1.1 Å off its site. At a charge of +3, it has 5 O at 1.75 to 2.04 Å, where Nb had 6 O at 1.86 to 2.14 Å, and lies 0.7 Å off the site, and one O atom has moved 1.5 Å off its site.", "The defect's own relaxation in HSE06 gained 0.04 eV at +3, 0.05 eV at +2, 0.03 eV at +1, 0.04 eV at 0 and 0.01 eV at −1.", "The following capture's numbers are only for information, and aren't settled, since one of its two states isn't counted as stable. At a charge of 0 the defect can capture an electron from the conduction-band bottom, which frees 4.02 eV. The atoms then move, by 2.6 amu^½ Å in mass-weighted distance, and give 1.62 eV to phonons, so the emission peaks at 2.40 eV. Of that relaxation, 0.38 eV is the correction for the cell's size, mostly for the ions' polarisation beyond it. The motion and its forces are only those within the cell. By the forces that set off that motion, the phonons' mean energy is 56 meV, and so the Huang–Rhys factor is 29. That makes the band 0.71 eV wide at half its height in the cold, and 0.80 eV at 300 K. The two states' parabolas cross 0.88 eV up, which is the classical barrier to capture without light. Any error in HSE06's gap passes into these energies. This capture is at the level (0/−1), 1.10 eV above the valence-band top and 4.02 eV below the conduction-band bottom. That isn't among the levels above, since the state at a charge of 0 misses being stable by 0.28 eV where it comes nearest. In that state, with one unpaired electron and 78% of the atoms' spin on one O, it has 6 O at 1.82 to 2.12 Å, where Nb had 6 O at 1.86 to 2.14 Å."]}, "run_times": {"this_property": ["Our DFT code, r²SCAN single point (10 atoms, 108 k-points): 6 s on 4 vCPUs (AMD EPYC).", "Our DFT code, HSE06 single point with band energies (10 atoms, 4×4×4 k-mesh, bands at 5 k-points): 23 s on 16 vCPUs (AMD EPYC).", "Our DFT code, r²SCAN single point with band energies (10 atoms, 6×6×6 k-mesh, bands at 4 k-points): 8 s on 4 vCPUs (AMD EPYC).", "Our DFT code, r²SCAN DFPT Γ-point phonons, permittivity and Born charges with their ground state (10 atoms, 108 k-points, 108-point k-mesh for the density and further k-points of its own for the field's response): 26 s on 4 vCPUs (AMD EPYC 9R45).", "pydefect, finite-size charge corrections, 40 runs: 2 to 3 s each on 4 vCPUs, summing to 95 s.", "Its runs, timed or not, include those on the perfect crystal, and the semilocal search for the defect's structures."]}}